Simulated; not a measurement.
{"formula": "Rb2MoSe4", "space_group": "Pnma", "property": "electric field gradients and quadrupole couplings", "method": {"name": "r²SCAN+rVV10", "program": "dft", "known_error": "In our tests on 74 crystals, 83 quadrupole couplings of various elements lay typically 10% from the measured ones, and within 25% four times in five, though small ones can be far off."}, "notes": ["The gradients are for atoms at rest. Vzz is the tensor's principal value of largest size. A coupling is the size of eQVzz/h, for the isotope's tabulated quadrupole moment Q (Stone, IAEA, INDC(NDS)-0833, 2021). A site's number counts its element's sites in the structure's order.", "The remaining notes are on the crystal's structure and ground state.", "The gap in r²SCAN+rVV10 is typically 20 to 30% too narrow, by our tests."], "structure": {"cell": {"a": 9.979, "b": 7.208, "c": 12.709}, "sites": [["Rb", "4c", 0.0454, 0.25, 0.1583], ["Rb", "4c", 0.3393, 0.25, 0.889], ["Mo", "4c", 0.249, 0.25, 0.5732], ["Se", "4c", 0.2133, 0.25, 0.3934], ["Se", "4c", 0.477, 0.25, 0.6131], ["Se", "8d", 0.1477, 0.5074, 0.6454]], "relaxed_in": "r²SCAN+rVV10", "starting_structure": "a calculated one from the Materials Project"}, "values": {"sites": {"Rb1": {"Vzz_1e21_V_per_m2": -2.22, "asymmetry": 0.02, "Vzz_axis": "towards a neighbouring Se", "isotope": "87Rb", "quadrupole_coupling_size_MHz": 7.17, "highest_NQR_line_MHz": 3.59}, "Rb2": {"Vzz_1e21_V_per_m2": -0.68, "asymmetry": 0.43, "Vzz_axis": "along b (towards a neighbouring Se)", "isotope": "87Rb", "quadrupole_coupling_size_MHz": 2.2, "highest_NQR_line_MHz": 1.13}, "Mo": {"Vzz_1e21_V_per_m2": 1.42, "asymmetry": 0.48, "isotope": "95Mo", "quadrupole_coupling_size_MHz": 0.756, "highest_NQR_line_MHz": 0.218}, "Se1": {"Vzz_1e21_V_per_m2": 3.96, "asymmetry": 0.35}, "Se2": {"Vzz_1e21_V_per_m2": 4.45, "asymmetry": 0.09}, "Se3": {"Vzz_1e21_V_per_m2": 2.08, "asymmetry": 0.66}}}, "ground_state": {"method": "r²SCAN+rVV10", "program": "dft", "energy_above_hull_meV_per_atom": 0, "magnetic_order": "none"}, "run_times": {"this_property": ["r²SCAN+rVV10 single point with electric field gradients (28 atoms, 54 k-points): 28 s on 16 vCPUs (AMD EPYC)."]}}